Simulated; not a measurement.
{"formula": "Rb2Mg3CdF12", "space_group": "R-3m", "property": "orbital make-up of the electronic states", "method": {"name": "r²SCAN, with Löwdin's projections of the states", "program": "our DFT code", "known_error": "In our tests on 61 crystals, our DFT code and VASP agreed within 0.05 eV on a centre and 1 point on a share nine times in ten, but another choice of orbitals often changes a share by 10 to 60% of itself, and typically moves a centre by 0.1 eV, or by 0.3 for an early metal's d and 0.7 for a metal's p."}, "notes": ["Our DFT code projects the states on free atoms' orbitals, made orthogonal by Löwdin's method, and our own script averages over energy, so counts and shares are approximate.", "A shell's centre is the mean energy of the middle 80% of its filled states, over all its element's atoms, and its marks are the means around their 10% and 90% points. Its count includes its share of the bonds, so a formally empty shell has one too.", "What a shell has below the lowest energy that is counted, as in the 2s bands of N, O and F, is left out, so its count can be short.", "In our tests against measurement (in arXiv:1505.05245 and arXiv:2007.11150), r²SCAN put the d states of Zn and Cd 1.6 to 3.2 eV too high.", "Energies are from the valence-band top, and states are counted down to −12 eV, or −17 for Rb 4p and Cd 4d. A shell may have gaps between its marks, so its centre is a mean and needn't be a level. Weight in a distant band can pull a mark far out, and the centre too.", "The shares of the highest filled and the lowest empty state are means over any states that are degenerate with them. Those within 0.3 eV can differ, since a flatter band nearby can outweigh that state.", "The rest of the states lies in shells that aren't named, such as most elements' outer s, or in no orbital, as between the atoms. Most metals' empty p shells aren't projected on, so their neighbours' counts and shares take in part of that weight.", "These states are calculated without spin–orbit coupling, which would split Rb 4p.", "The remaining notes are on the crystal's structure and ground state.", "r²SCAN can choose the wrong magnetic order, or give one to a crystal that really has none."], "caution": "The crystal's structure or ground state is in some doubt; see the notes after the results.", "structure": {"cell": {"a": 7.266, "c": 18.372}, "sites": [["Rb", "6c", 0, 0, 0.3944], ["Mg", "9d", 0.5, 0, 0.5], ["Cd", "3a", 0, 0, 0], ["F", "18h", 0.1302, 0.8698, 0.1842], ["F", "18h", 0.1424, 0.8576, 0.942]], "relaxed_in": "r²SCAN", "starting_structure": "a calculated one from the Alexandria database"}, "values": {"filled_shells": {"Rb 4p": {"electrons_per_atom": 6.0, "centre_eV": -7.37, "lower_mark_eV": -7.5, "upper_mark_eV": -7.2}, "Cd 4d": {"electrons_per_atom": 9.6, "centre_eV": -6.31, "lower_mark_eV": -7.0, "upper_mark_eV": -3.8}, "F 2p": {"electrons_per_atom": 5.7, "centre_eV": -1.58, "lower_mark_eV": -3.2, "upper_mark_eV": -0.5}}, "shares_within_0.3_eV_of_the_valence_band_top_percent": {"F 2p": 99, "Cd 4d": 1, "the rest": 1}, "shares_within_0.3_eV_of_the_conduction_band_bottom_percent": {"F 2p": 85, "Cd 4d": 14, "the rest": 1}, "shares_of_the_highest_filled_state_percent": {"F 2p": 98, "Cd 4d": 1}, "shares_of_the_lowest_empty_state_percent": {"F 2p": 82, "Cd 4d": 17, "the rest": 1}, "other_spins_edge_below_the_valence_band_top_eV": 0.21, "other_spins_edge_above_the_conduction_band_bottom_eV": 6.51, "top_and_bottom_have_opposite_spins": false}, "ground_state": {"method": "r²SCAN", "program": "our DFT code", "energy_above_hull_meV_per_atom": 80, "magnetic_order": "ferromagnetic"}, "notes_on_the_results": {"notes": ["The highest energy at which Rb 4p holds most of the states is −7.22 eV, and the next band begins 0.15 eV above that.", "The remaining notes are on the crystal's structure and ground state.", "In r²SCAN, a gap as narrow as this crystal's is often half the real one, or less."]}, "run_times": {"this_property": ["Our DFT code, r²SCAN single point with density of states (18 atoms, 5×5×5 k-mesh, 10×10×10 k-mesh for the density of states, spin-polarised): 1.7 min on 16 vCPUs (Intel Xeon)."]}}